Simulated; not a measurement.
{"material": "amorphous Si₆₈Zr₁₇Al₁₅ oxide", "family": "silicate glasses and oxynitrides", "design": {"base": "Si", "second": "Al", "second_percent": 15, "third": "Zr", "third_percent": 17, "fourth": null, "fourth_percent": 0, "nitrogen": 0}, "nominal_atomic_percent": {"Al": 5.13, "O": 65.81, "Si": 23.25, "Zr": 5.81}, "method": "One cell of this glass, which learned potentials quenched from the melt and DFT then relaxed. One cell's values scatter about the glass's. Springs kept the hot anions from pairing. So fast a quench leaves more disorder than a real glass has, and the composition may really crystallise or unmix. VASP then calculated the cells in r²SCAN+rVV10 at one k-point, without spin. A cell counts as relaxed if no force is over 0.15 eV/Å. A learned potential proposes how the ions follow a strain or a field, and directions in which it slides are pinned. That can leave one cell's modulus a fifth too high. The moduli are Voigt's averages, an upper bound. Neighbours are counted within 1.32 times the cation's usual distance to its three nearest anions, and their means are over the cations. The mean bond length averages each kind of bond's median. The formation energy is from the elements' crystals and molecules, whose runs had their own cutoff and k-meshes, with no correction. The electrons' responses are plain r²SCAN's. The spectrum is of independent electrons on a finer mesh, with the empty bands raised by HSE06's shift. Tauc's line is fitted where α is 30,000 to 200,000 per cm, and no gap is given where it ends well below the cells' lowest transitions. The index is at 633 nm, from ε∞ in a finite field, with that spectrum's dispersion.", "check_against_measurements": {"summary": "Against measurements on dense films and bulk glasses of oxides and oxynitrides, this method's mean error, and its root-mean-square error in a change, were: density 1% low and 5% (45 cases); Young's modulus 18% low and 21% (29 cases); index 1% high and 3% (34 cases); dielectric constant κ 3% low and 37% (76 cases); Tauc gap 13% low and 23% (31 cases, and 1 with no value). Over amorphous materials of all sorts, they were 1% high and 2% for 50 bond lengths, and 1% high and 13% for 53 coordination numbers. No formation energy or thermal conductivity was compared.", "properties": {"density": {"bar": "met", "least_change_taken_as_resolved": "12%"}, "Young's modulus": {"bar": "missed, with an error in a change of 21% (23% among films), against a bar of 11% and 64% for predicting no change", "least_change_taken_as_resolved": "26%"}, "refractive index": {"bar": "missed, with an error in a change of 4.1% among films, against a bar of 3.5% and 19% for predicting no change", "least_change_taken_as_resolved": "7%"}, "dielectric constant κ": {"bar": "missed, with an error in a change of 37% (45% among films), against a bar of 15% and 90% for predicting no change", "least_change_taken_as_resolved": "57%"}, "Tauc gap": {"bar": "missed, with an error in a change of 23%, against a bar of 9% and 39% for predicting no change", "least_change_taken_as_resolved": "26%"}, "mean bond length": {"bar": "missed, with an error in a change of 2.7% among films, against a bar of 2% and 22% for predicting no change", "least_change_taken_as_resolved": "4%"}, "mean coordination number": {"bar": "missed, with an error in a change of 13% (15% among films), against a bar of 10% and 69% for predicting no change", "least_change_taken_as_resolved": "17%"}}}, "atoms_in_the_cell": {"Al": 4, "O": 64, "Si": 23, "Zr": 6}, "density_g_per_cm3": 2.758, "youngs_modulus_gpa": 63.489, "mean_coordination": 4.152, "mean_bond_length_angstrom": 1.716, "formation_energy_ev_per_atom": -3.081, "bulk_modulus_gpa": 43.131, "shear_modulus_gpa": 25.301, "failures": [], "structure_from_the_learned_potential": {"cubic_cell_side_angstrom": 11.212, "positions_angstrom": {"Al": [[5.546, 5.684, 3.098], [6.154, 10.96, 4.117], [9.199, 3.533, 7.38], [8.319, 1.105, 7.677]], "O": [[7.004, 1.931, 8.486], [1.691, 6.878, 10.152], [10.04, 10.336, 10.175], [6.01, 4.464, 9.009], [5.172, 9.275, 7.709], [5.491, 10.751, 5.673], [7.787, 7.196, 2.172], [0.996, 6.022, 7.855], [6.67, 2.993, 10.903], [3.487, 9.348, 3.291], [9.452, 9.92, 1.582], [6.343, 5.405, 4.569], [2.396, 7.511, 1.291], [10.653, 4.114, 6.727], [3.107, 3.057, 4.133], [7.223, 9.625, 10.039], [0.242, 8.692, 0.388], [2.754, 0.685, 10.033], [1.721, 2.399, 1.303], [0.67, 2.435, 4.719], [9.051, 4.398, 8.929], [4.876, 10.598, 10.694], [7.595, 2.631, 1.962], [7.691, 4.569, 6.779], [4.879, 0.33, 3.129], [0.206, 2.078, 10.415], [4.293, 0.551, 7.795], [1.405, 7.604, 4.156], [0.833, 0.271, 6.042], [3.149, 7.679, 8.167], [3.054, 11.069, 1.344], [6.583, 2.892, 4.93], [10.259, 2.436, 1.55], [0.591, 8.841, 6.348], [9.815, 1.886, 8.214], [6.095, 8.954, 1.088], [3.858, 5.495, 2.771], [4.848, 3.018, 1.643], [5.119, 8.044, 10.028], [7.881, 6.156, 10.918], [7.758, 0.621, 4.165], [1.708, 4.763, 5.722], [2.148, 2.159, 8.083], [10.69, 0.268, 3.831], [2.967, 9.988, 6.451], [5.377, 7.447, 3.059], [2.577, 9.345, 10.612], [0.297, 0.158, 0.918], [10.124, 8.671, 4.332], [7.1, 9.503, 3.45], [3.397, 5.211, 8.678], [5.543, 6.62, 7.931], [10.83, 6.503, 5.694], [0.974, 10.543, 8.326], [8.451, 10.628, 7.492], [8.722, 7.501, 8.388], [1.32, 4.487, 3.115], [9.1, 3.023, 3.875], [2.169, 0.374, 3.743], [4.52, 2.512, 9.408], [5.035, 4.354, 6.605], [9.067, 4.821, 1.794], [8.596, 2.085, 6.223], [6.496, 4.993, 1.649]], "Si": [[7.936, 5.852, 1.261], [0.131, 7.907, 5.095], [10.617, 10.098, 0.453], [6.604, 8.307, 2.452], [1.39, 10.157, 6.818], [4.861, 5.108, 8.009], [3.291, 10.735, 11.023], [0.831, 0.849, 4.522], [2.264, 6.422, 8.716], [1.702, 8.121, 11.198], [3.412, 10.917, 2.92], [6.096, 2.837, 9.415], [6.331, 3.301, 1.226], [9.09, 3.248, 2.265], [4.469, 10.474, 6.842], [0.342, 1.795, 0.773], [3.437, 1.494, 8.777], [5.846, 9.317, 10.763], [1.643, 3.714, 4.501], [8.015, 2.158, 4.72], [0.401, 5.336, 6.509], [4.714, 7.955, 8.459], [6.453, 4.32, 5.733]], "Zr": [[8.787, 9.386, 8.924], [3.029, 7.454, 3.084], [9.261, 10.204, 3.496], [0.446, 1.269, 8.677], [2.979, 3.609, 2.263], [7.85, 5.81, 8.902]]}}, "structure_relaxed_by_dft": {"cubic_cell_side_angstrom": 11.186, "positions_angstrom": {"Al": [[5.539, 5.662, 3.061], [6.134, 10.956, 4.084], [9.128, 3.502, 7.409], [8.217, 1.073, 7.686]], "O": [[6.905, 1.895, 8.491], [1.685, 6.842, 10.155], [10.089, 10.563, 10.094], [5.96, 4.445, 9.009], [5.159, 9.248, 7.66], [5.463, 10.739, 5.636], [7.817, 7.228, 2.165], [0.938, 6.063, 7.846], [6.427, 2.908, 10.918], [3.492, 9.332, 3.369], [9.446, 9.959, 1.507], [6.285, 5.402, 4.563], [2.345, 7.6, 1.314], [10.581, 4.098, 6.776], [3.142, 3.053, 4.266], [7.338, 9.583, 10.001], [0.241, 8.773, 0.24], [2.741, 0.659, 10.011], [1.882, 2.389, 1.291], [0.676, 2.394, 4.776], [8.955, 4.367, 8.955], [4.935, 10.584, 10.587], [7.745, 2.65, 1.832], [7.636, 4.545, 6.775], [4.864, 0.345, 3.091], [0.23, 2.163, 10.44], [4.192, 0.526, 7.732], [1.362, 7.566, 4.126], [0.791, 0.132, 5.939], [3.14, 7.653, 8.16], [3.088, 10.926, 1.305], [6.555, 2.883, 4.907], [10.417, 2.527, 1.664], [0.557, 8.721, 6.354], [9.697, 1.851, 8.267], [6.116, 8.968, 1.054], [3.843, 5.504, 2.74], [4.985, 3.037, 1.95], [5.2, 8.02, 9.969], [7.884, 6.159, 10.897], [7.737, 0.643, 4.128], [1.676, 4.742, 5.787], [1.964, 2.04, 8.047], [10.641, 0.307, 3.742], [2.938, 9.888, 6.405], [5.38, 7.426, 3.005], [2.651, 9.282, 10.498], [0.368, 0.218, 0.941], [10.078, 8.667, 4.3], [7.075, 9.507, 3.426], [3.346, 5.185, 8.649], [5.513, 6.579, 7.88], [10.742, 6.438, 5.643], [0.925, 10.432, 8.285], [8.414, 10.574, 7.455], [8.751, 7.479, 8.374], [1.345, 4.421, 3.173], [9.07, 3.061, 3.899], [2.149, 0.405, 3.654], [4.385, 2.549, 9.247], [4.991, 4.309, 6.591], [9.132, 4.884, 1.834], [8.542, 2.061, 6.238], [6.551, 4.992, 1.65]], "Si": [[7.977, 5.874, 1.269], [0.081, 7.851, 5.064], [10.628, 10.193, 0.407], [6.6, 8.307, 2.422], [1.359, 10.053, 6.78], [4.815, 5.072, 7.99], [3.347, 10.672, 10.946], [0.815, 0.82, 4.478], [2.229, 6.409, 8.7], [1.705, 8.136, 11.135], [3.407, 10.875, 2.895], [5.97, 2.81, 9.39], [6.378, 3.29, 1.279], [9.182, 3.304, 2.292], [4.426, 10.427, 6.789], [0.454, 1.857, 0.811], [3.316, 1.464, 8.697], [5.925, 9.307, 10.687], [1.651, 3.674, 4.58], [7.997, 2.161, 4.721], [0.344, 5.321, 6.524], [4.713, 7.928, 8.422], [6.406, 4.306, 5.717]], "Zr": [[8.906, 9.37, 8.868], [3.011, 7.448, 3.092], [9.228, 10.202, 3.439], [0.307, 1.153, 8.786], [3.048, 3.581, 2.379], [7.801, 5.817, 8.888]]}}, "run_times": ["melt and quench on the learned potential PET-MAD-S 1.6 (with VASP's single points, to correct its pressure), 6 runs (97 to 102 atoms): 3,401 to 4,935 s each on 4 vCPUs (AMD EPYC, Intel Xeon).", "r²SCAN+rVV10 relaxation in VASP, 6 runs (97 to 102 atoms): 303 to 1,247 s each on 16 vCPUs (AMD EPYC, Intel Xeon).", "r²SCAN response to a field in VASP, 4 runs (97 to 102 atoms): 1,449 to 2,244 s each on 16 vCPUs (AMD EPYC).", "r²SCAN response to a field in VASP (again, by damped steps, as the Born charges had missed their sum rule), 2 runs (99 to 102 atoms): 2,628 to 2,965 s each on 16 vCPUs (AMD EPYC).", "r²SCAN+rVV10 force constants in VASP, 4 runs (97 to 102 atoms): 487 to 891 s each on 16 vCPUs (AMD EPYC, Intel Xeon).", "r²SCAN+rVV10 elastic constants in VASP, 6 runs (97 to 102 atoms): 747 to 1,205 s each on 16 vCPUs (AMD EPYC).", "HSE06 levels in VASP, 4 runs (97 to 102 atoms): 120 to 283 s each on 16 vCPUs (AMD EPYC, Intel Xeon).", "r²SCAN optical spectrum in VASP, 4 runs (97 to 102 atoms): 416 to 717 s each on 16 vCPUs (AMD EPYC, Intel Xeon)."]}